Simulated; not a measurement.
{"formula": "Na2AgTiF8", "space_group": "Cmmm", "property": "orbital make-up of the electronic states", "method": {"name": "r²SCAN, with Löwdin's projections of the states", "program": "our DFT code", "known_error": "In our tests on 61 crystals, our DFT code and VASP agreed within 0.05 eV on a centre and 1 point on a share nine times in ten, but another choice of orbitals often changes a share by 10 to 60% of itself, and typically moves a centre by 0.1 eV, or by 0.3 for an early metal's d and 0.7 for a metal's p."}, "notes": ["Our DFT code projects the states on free atoms' orbitals, made orthogonal by Löwdin's method, and our own script averages over energy, so counts and shares are approximate.", "A shell's centre is the mean energy of the middle 80% of its filled states, over all its element's atoms, and its marks are the means around their 10% and 90% points. Its count includes its share of the bonds, so a formally empty shell has one too.", "What a shell has below the lowest energy that is counted, as in the 2s bands of N, O and F, is left out, so its count can be short.", "Energies are from the valence-band top, and states are counted down to −12 eV. A shell may have gaps between its marks, so its centre is a mean and needn't be a level. Weight in a distant band can pull a mark far out, and the centre too.", "The shares of the highest filled and the lowest empty state are means over any states that are degenerate with them. Those within 0.3 eV can differ, since a flatter band nearby can outweigh that state.", "The rest of the states lies in shells that aren't named, such as most elements' outer s, or in no orbital, as between the atoms. Most metals' empty p shells aren't projected on, so their neighbours' counts and shares take in part of that weight.", "The remaining notes are on the crystal's structure and ground state.", "r²SCAN can choose the wrong magnetic order, or give one to a crystal that really has none."], "caution": "The crystal's structure or ground state is in some doubt; see the notes after the results.", "values": {"filled_shells": {"Ag 4d": {"electrons_per_atom": 9.3, "centre_eV": -2.15, "lower_mark_eV": -4.4, "upper_mark_eV": -0.5}, "Ti 3d": {"electrons_per_atom": 1.7, "centre_eV": -4.33, "lower_mark_eV": -4.7, "upper_mark_eV": -3.4}, "F 2p": {"electrons_per_atom": 5.6, "centre_eV": -2.9, "lower_mark_eV": -4.5, "upper_mark_eV": -1.4}}, "shares_within_0.3_eV_of_the_valence_band_top_percent": {"F 2p": 47, "Ag 4d": 45, "Ti 3d": 2, "the rest": 6}, "shares_within_0.3_eV_of_the_conduction_band_bottom_percent": {"Ag 4d": 55, "F 2p": 34, "Ti 3d": 3, "the rest": 8}, "shares_of_the_highest_filled_state_percent": {"F 2p": 49, "Ag 4d": 44, "Ti 3d": 2, "the rest": 6}, "shares_of_the_lowest_empty_state_percent": {"Ag 4d": 55, "F 2p": 33, "Ti 3d": 3, "the rest": 9}}, "structure": {"cell": {"a": 6.825, "b": 7.115, "c": 6.854}, "sites": [["Na", "4k", 0, 0, 0.2531], ["Ag", "2b", 0.5, 0, 0], ["Ti", "2c", 0.5, 0, 0.5], ["F", "4g", 0.2072, 0, 0], ["F", "4h", 0.2273, 0, 0.5], ["F", "8n", 0, 0.319, 0.2994]], "relaxed_in": "r²SCAN", "starting_structure": "a calculated one from the Alexandria database"}, "ground_state": {"method": "r²SCAN", "program": "our DFT code", "energy_above_hull_meV_per_atom": 37, "magnetic_order": "antiferromagnetic"}, "notes_on_the_results": {"notes": ["The remaining notes are on the crystal's structure and ground state.", "Without a U, the gap in r²SCAN of a compound with moments on an open d shell can be several times too narrow."]}, "run_times": {"this_property": ["Our DFT code, r²SCAN single point with density of states (24 atoms, 80 k-points, 539-point k-mesh for the density of states, spin-polarised): 85 s on 16 vCPUs (Intel Xeon)."]}}